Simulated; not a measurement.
{"guest": "Al", "face": "Al₃Ti(110)", "about": "Al in place of Ti, from the face inwards. That bears on whether it gathers at the face of a growing film of Al3Ti, or is buried in it. The face was cut from the crystal with a = 3.83, c = 8.61 Å, with Al outermost.", "method": "Plane-wave PAW DFT in VASP 6.6.1, with its usual datasets at 450 eV. rev-vdW-DF2 made the structures, from the proposals of the learned potential PET-MAD. RPBE, BEEF-vdW and r²SCAN+rVV10 are single points on those, with all lengths scaled to each one's own lattice. The face is an ideal one, in a small cell with no other defect, and energies are electronic unless they say otherwise. The slab is Al42Ti12, 10.8 Å thick with its lowest 18 atoms held, in a cell of 0.70 nm² by 24.3 Å. Its k-mesh is 3×3 for structures and 4×4 shifted for energies, which are extrapolated from a Gaussian smearing of 0.2 eV, and have a dipole correction. The slab's runs have no spin, and each state was tested for a magnet from one start in rev-vdW-DF2. Against rev-vdW-DF2's, lengths are +1.0% in RPBE, +0.1% in BEEF-vdW, -0.4% in r²SCAN+rVV10. The guest is counted from solid Al, and the atom that it replaces from solid Ti, which needn't be in equilibrium with this compound.", "search": "One Ti atom was replaced in each of 2 of its planes. At each site, PET-MAD relaxed 32 starts up to 1.5 Å off the site, and DFT the lowest one or two that stayed within 2.4 Å of it and left the other atoms on theirs. Any structure in which whole planes of the film had slid was set aside, even if lower, since these values are for the unfaulted film. The guest may be lower between the atoms, on top of the face, or where a neighbour has filled the site, none of which is sought here, and nor is any barrier.", "known_errors": ["Our check against measurements, mostly quoted ones, had only lone atoms in pure metals, with no halogen and only two on a lattice site. It added the interstitials' zero-point energies. For the deepest H's energy against the enthalpy of solution in the bulk, in 14 cases (H), rev-vdW-DF2 was off by a mean 0.11 eV (24% of their mean size), and by 21% in the changes between them, which met our mark. The first figure is 42% in RPBE, 52% in BEEF-vdW and 23% in r²SCAN+rVV10. For the face's state against the deepest, beside the enthalpy of segregation, in 15 cases (C, S, Si and H), rev-vdW-DF2 was off by a mean 0.29 eV (23% of their mean size), and by 56% in the changes between them, which missed our mark. The first figure is 25% in RPBE, 25% in BEEF-vdW and 30% in r²SCAN+rVV10. Those on a lattice site were off by 0.70 eV (50%) and 0.75 eV (79%), against measurements that we had marked beforehand as weak.", "In random samples, the differences between a case's states and tops moved by a mean 0.01 eV (1% of their mean size) and at most 0.10 eV, in 174 cases, with two more k-points each way in rev-vdW-DF2. Lone atoms' formation energies then moved by a mean 0.01 eV (1% of their mean size) and at most 0.14 eV, in 171 cases. The Bader charges' grid wasn't tested.", "Our DFT code, a second code with its own datasets, differed on the energies between states and tops by a mean 0.02 eV (1% of their mean size) and at most 0.14 eV, in 122 cases, and in r²SCAN+rVV10 by a mean 0.02 eV (1% of their mean size) and at most 0.15 eV, in 122 cases. It didn't repeat the formation energies.", "On lattice sites, a larger slab moved those differences in rev-vdW-DF2 by a mean 0.11 eV (13% of their mean size) and at most 0.53 eV, in 18 cases, and the formation energies by a mean 0.09 eV (5% of their mean size) and at most 0.59 eV, in 20 cases.", "Between the atoms, a larger slab moved those differences in rev-vdW-DF2 by a mean 0.08 eV (4% of their mean size) and at most 0.37 eV, in 9 cases, and the formation energies by a mean 0.05 eV (4% of their mean size) and at most 0.20 eV, in 9 cases.", "With three times the starts, on the same potential, 1 of 119 states and 1 of 15 tops were new or over 0.05 eV lower."], "sites": [{"site_under_the_outermost_atoms_Å": 1.3, "the_guest_lies": "in the site", "formation_energy_eV": {"rev-vdW-DF2": 1.62, "RPBE": 1.66, "BEEF-vdW": 1.68, "r²SCAN+rVV10": 1.86, "range": "0.24 eV, 14% of their mean size", "signs": "agree"}, "energy_over_that_at_4.0_Å_eV": {"rev-vdW-DF2": -0.03, "RPBE": 0.03, "BEEF-vdW": -0.01, "r²SCAN+rVV10": 0.02, "range": "0.06 eV, of values near zero", "signs": "too near zero to tell"}, "in_rev-vdW-DF2": {"move_off_the_site_Å": 0.36, "height_over_the_clean_face's_outermost_atoms_Å": -0.9, "nearest_neighbours_Å": {"Al": [2.74, 2.74, 2.84, 2.84, 2.84, 2.84, 2.96, 3.1, 3.1, 3.1, 3.1]}, "bader_charge_e": 0.02, "largest_move_of_a_film_atom_Å": 0.19, "it_and_its_neighbours_Å": "Al 0.00 0.00 -0.90; Al -2.41 -1.27 -1.17; Al 2.41 1.27 -1.17; Al 0.13 2.64 0.14; Al -2.26 1.38 0.14; Al -0.13 -2.64 0.14; Al 2.26 -1.38 0.14; Al 0.00 0.00 -3.86; Al -2.22 1.26 -2.64; Al 0.21 2.55 -2.64; Al -0.20 -2.55 -2.64; Al 2.23 -1.27 -2.64"}}, {"site_under_the_outermost_atoms_Å": 4.0, "the_guest_lies": "in the site", "formation_energy_eV": {"rev-vdW-DF2": 1.65, "RPBE": 1.63, "BEEF-vdW": 1.69, "r²SCAN+rVV10": 1.84, "range": "0.21 eV, 12% of their mean size", "signs": "agree"}, "in_rev-vdW-DF2": {"move_off_the_site_Å": 0.2, "height_over_the_clean_face's_outermost_atoms_Å": -3.82, "nearest_neighbours_Å": {"Al": [2.76, 2.76, 2.86, 2.86, 2.86, 2.87, 2.87, 2.96, 2.99, 3.0, 3.0, 3.0]}, "bader_charge_e": -0.03, "largest_move_of_a_film_atom_Å": 0.24, "it_and_its_neighbours_Å": "Al 0.00 0.00 -3.82; Al -2.44 -1.29 -3.94; Al 2.43 1.29 -3.93; Al -0.20 -2.58 -2.59; Al 2.25 -1.28 -2.59; Al -2.24 1.28 -2.59; Al 0.20 2.58 -2.59; Al 0.00 0.00 -6.69; Al 0.00 0.00 -0.87; Al -0.21 -2.55 -5.38; Al -2.23 1.26 -5.38; Al 2.23 -1.26 -5.38; Al 0.21 2.55 -5.38"}}], "run_times": ["rev-vdW-DF2 single points on a crystal at several volumes in VASP, 3 runs (1 to 4 atoms): 364 to 546 s each on 16 vCPUs (AMD EPYC).", "RPBE single points on a crystal at several volumes in VASP, 3 runs (1 to 4 atoms): 19 to 63 s each on 16 vCPUs (AMD EPYC).", "BEEF-vdW single points on a crystal at several volumes in VASP, 3 runs (1 to 4 atoms): 347 to 553 s each on 16 vCPUs (AMD EPYC).", "r²SCAN+rVV10 single points on a crystal at several volumes in VASP, 3 runs (1 to 4 atoms): 100 to 242 s each on 16 vCPUs (AMD EPYC).", "a search with the learned potential PET-MAD, 3 runs (54 atoms): 28 to 63 s each on 16 vCPUs (AMD EPYC, Intel Xeon).", "rev-vdW-DF2 relaxation of a slab in VASP, with the learned potential PET-MAD choosing the steps, 4 runs (54 atoms): 382 to 758 s each on 16 vCPUs (AMD EPYC, Intel Xeon).", "rev-vdW-DF2 single point on a slab in VASP, with Bader's charges by critic2, 3 runs (54 atoms): 461 to 1,061 s each on 16 vCPUs (AMD EPYC, Intel Xeon).", "RPBE, BEEF-vdW and r²SCAN+rVV10 single points on a slab in VASP, 3 runs (54 atoms): 1,525 to 2,364 s each on 16 vCPUs (AMD EPYC, Intel Xeon).", "rev-vdW-DF2 test for spin in VASP, 3 runs (54 atoms): 771 to 2,357 s each on 16 vCPUs (AMD EPYC, Intel Xeon)."]}